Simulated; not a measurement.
{"formula": "C8H9NO2S", "space_group": "P-1", "property": "relaxed structure and formation energy", "method": {"name": "r²SCAN+rVV10", "program": "dft", "known_error": "On molecular and organic crystals with hydrogen in our tests, none with a Hubbard U, it put 14 formation energies 0.1 eV per atom below their measured enthalpies, and made volumes 5% too small, on average. Its competing phases and elements may have used any of our builds. Put on one zero, their energies agreed within 0.13 meV per atom in nine of ten, but about one magnetic run in fifty ended in another state."}, "notes": ["The hull is built from a list of measured and predicted phases of these elements, in the same method. Most of those were relaxed by a learned potential and then loosely by DFT, which in a few left the potential's cell as it was.", "The formation energy leaves out zero-point energy, which matters with so much hydrogen, and in our tests those of compounds rich in N–H bonds lay 0.06 to 0.19 eV per atom below their measured enthalpies.", "The cohesive energy is relative to free atoms, and not to free molecules.", "An organic compound can lie far above the hull and still keep, since its bonds change only over high barriers.", "The groups are judged by their atoms' distances, and leave out bonds to metals.", "A label such as C1 counts that element's sites, in the structure's order.", "The formation energy is relative to graphite, H₂ molecules, O₂ molecules, N₂ molecules and orthorhombic S₈.", "Our list of phases has no other structure of this formula, so none was compared.", "In a crystal of molecules, the gap in r²SCAN+rVV10 was typically 35 to 45% narrower than by G₀W₀ in our tests."], "values": {"formation_energy_eV_per_atom": -0.265, "energy_above_hull_meV_per_atom": 156, "cohesive_energy_eV_per_atom": 4.85, "band_gap_eV": 3.37, "gap_is_direct": false, "least_direct_gap_eV": 3.4, "density_g_per_cm3": 1.54, "volume_Å3_per_atom": 9.38, "magnetic_order": "none", "covalent_groups_of_non_metals_per_formula_unit": {"C8H9NO2S": 1}, "dimensions_of_bonding": 0, "is_polar": false, "nearest_neighbours_Å": {"H–N": 1.04, "C–H": 1.08, "C–O": 1.25, "C–C": 1.38, "C–S": 1.76}, "neighbours": {"C1, C2, C5 and C6": "1 H at 1.08 to 1.09 Å and 2 C at 1.38 to 1.40 Å (C–C–C 120 to 121°)", "C3": "2 C at 1.40 Å (119° apart) and 1 S at 1.76 Å", "C4": "2 C at 1.39 Å and 1 N at 1.45 Å", "C7": "2 H at 1.09 and 1.10 Å (106° apart), 1 C at 1.52 Å and 1 S at 1.79 Å (C–C–S 118°)", "C8": "2 O at 1.25 and 1.26 Å (125° apart) and 1 C at 1.52 Å", "H1": "1 N at 1.04 Å, facing 1 O at 1.78 Å (N–H···O 153°)", "H2, H3, H6, H7, H8 and H9": "1 C at 1.08 to 1.10 Å", "H4 and H5": "1 N at 1.05 to 1.06 Å, facing 1 O at 1.67 Å (N–H···O 163 to 169°)", "O1 and O2": "1 C at 1.25 to 1.26 Å", "N": "3 H (1 at 1.04, 1 at 1.05 and 1 at 1.06 Å) and 1 C at 1.45 Å", "S": "2 C at 1.76 and 1.79 Å (103° apart)"}, "lowest_mixture_of_other_formulas": [{"formula": "C", "share_of_atoms": 0.369}, {"formula": "H2O", "space_group": "R-3", "share_of_atoms": 0.286, "formation_energy_eV_per_atom": -1.067, "structure_is_from": "the Materials Project"}, {"formula": "(NH4)2S", "space_group": "Fm-3m", "share_of_atoms": 0.196, "formation_energy_eV_per_atom": -0.377, "structure_is_from": "OQMD"}, {"formula": "(NH4)2S5", "space_group": "P2_1/c", "share_of_atoms": 0.089, "formation_energy_eV_per_atom": -0.3, "structure_is_from": "the Materials Project"}, {"formula": "CH4", "space_group": "I-43m", "share_of_atoms": 0.059, "formation_energy_eV_per_atom": -0.258, "structure_is_from": "the Materials Project"}], "energy_above_that_mixture_meV_per_atom": 156}, "measured": ["Measured at 200 K: a = 6.691 Å, b = 7.979 Å, c = 8.555 Å, α = 80.06°, β = 68.18° and γ = 77.68° (Maritz et al., Zeitschrift für Kristallographie - New Crystal Structures, 2021; COD 8104900). The relaxed volume is 4.3% smaller. In the measured cell, the relaxed fractional coordinates put every atom but H within 0.06 Å of its measured place, and every H within 0.22 Å. A measured place of H is often rough, above all where it was found with X-rays, which hardly see H and put it too near the atom that it is bonded to.", "Measured: volume 9.81 Å³/atom (200 K, diffraction)."], "structure": {"cell": {"a": 6.599, "b": 7.992, "c": 8.425, "alpha": 80.2, "beta": 65.99, "gamma": 77.15}, "sites": [["C", "2i", -0.0008, 0.2896, 0.4916], ["C", "2i", 0.0093, 0.824, 0.3629], ["C", "2i", 0.1714, 0.6845, 0.5731], ["C", "2i", 0.188, 0.9136, 0.2813], ["C", "2i", 0.3536, 0.772, 0.486], ["C", "2i", 0.3614, 0.8864, 0.3404], ["C", "2i", 0.3725, 0.5542, 0.8127], ["C", "2i", 0.385, 0.7247, 0.8635], ["H", "2i", 0.0328, 0.1072, 0.1498], ["H", "2i", 0.1239, 0.1553, 0.6859], ["H", "2i", 0.1408, 0.357, 0.4244], ["H", "2i", 0.2345, 0.9716, 0.0211], ["H", "2i", 0.3021, 0.1225, 0.1114], ["H", "2i", 0.3615, 0.4595, 0.9252], ["H", "2i", 0.4898, 0.7536, 0.5308], ["H", "2i", 0.5007, 0.9571, 0.2759], ["H", "2i", 0.4693, 0.4912, 0.2925], ["O", "2i", 0.2259, 0.851, 0.881], ["O", "2i", 0.4398, 0.274, 0.1128], ["N", "2i", 0.1923, 0.0369, 0.1323], ["S", "2i", 0.1353, 0.5446, 0.7643]], "relaxed_in": "r²SCAN+rVV10", "before_relaxation": {"source": "a measured one from the Crystallography Open Database", "space_group": "P-1", "cell": {"a": 6.691, "b": 7.979, "c": 8.555, "alpha": 80.06, "beta": 68.18, "gamma": 77.68}, "sites": [["C", "2i", 0.001, 0.2839, 0.4891], ["C", "2i", 0.006, 0.8282, 0.3664], ["C", "2i", 0.1708, 0.6854, 0.5732], ["C", "2i", 0.1849, 0.9117, 0.2841], ["C", "2i", 0.3526, 0.7668, 0.4857], ["C", "2i", 0.3589, 0.8801, 0.3412], ["C", "2i", 0.3689, 0.557, 0.8159], ["C", "2i", 0.3827, 0.7286, 0.864], ["H", "2i", 0.051, 0.098, 0.147], ["H", "2i", 0.1106, 0.1524, 0.6759], ["H", "2i", 0.1238, 0.3405, 0.4318], ["H", "2i", 0.223, 0.975, 0.045], ["H", "2i", 0.285, 0.11, 0.118], ["H", "2i", 0.3723, 0.4681, 0.9115], ["H", "2i", 0.4721, 0.7447, 0.5249], ["H", "2i", 0.4824, 0.9356, 0.2821], ["H", "2i", 0.4982, 0.475, 0.282], ["O", "2i", 0.2255, 0.852, 0.882], ["O", "2i", 0.4439, 0.2673, 0.1146], ["N", "2i", 0.1883, 0.035, 0.1356], ["S", "2i", 0.1369, 0.5466, 0.7628]]}}, "notes_on_the_results": {"notes": ["DFT reaches this structure both by itself and after a learned potential has taken the relaxation's first steps. No distortion of lower symmetry was looked for, except any that an order of spins or orbitals brings, so the crystal may be unstable against one.", "The strongest bonds, judged by their lengths, form separate C₈H₉O₂NS groups, and the shortest contact between those is H–O at 1.67 Å. Between atoms other than H it is O–N at 2.70 Å.", "No moments survive from a start with parallel spins.", "The band gap is indirect, from the zone-boundary point k = (0.5, 0.5, 0) to the zone-boundary point k = (0.5, 0, 0.5). The least direct gap lies at the zone-boundary point k = (0.5, 0, 0.5). Here k is in the reciprocal axes of the conventional cell."]}, "run_times": {"relaxation_and_ground_state": ["The learned potential PET-MAD, first guess at the structure, which DFT may not use (42 atoms): 17 s on 4 vCPUs (Intel Xeon).", "r²SCAN+rVV10 single point, 2 runs (42 atoms, 24 k-points, spin-polarised): 8 to 10 s each on 16 vCPUs (AMD EPYC).", "r²SCAN+rVV10 relaxation, 5 runs (42 atoms): from 9 s (24 k-points, 2 steps) to 26 s (24 k-points, 14 steps) on 16 vCPUs (AMD EPYC), summing to 77 s.", "r²SCAN+rVV10 single point with band energies, 2 runs (42 atoms, 24 k-points): 6 s (bands at 30 k-points) and 16 s (bands at 106 k-points) on 16 vCPUs (AMD EPYC).", "Together these used 32 vCPU-minutes."]}}